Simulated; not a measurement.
{"formula": "RbCaBr3", "space_group": "Pnma", "property": "Bader charges", "method": {"name": "r²SCAN+rVV10, with Bader's analysis of the density", "program": "our DFT code", "known_error": "In our tests on over 100 crystals, our DFT code's and VASP's mean charges of an element differed by 0.01 e in the median, and by about 0.3 e at most, in perchlorates, where our DFT code's match a calculation with all the electrons."}, "notes": ["A Bader charge is not an oxidation state: in a salt it's usually smaller, and in an alloy it also counts how the atoms share the space.", "Our own script averages the atoms' charges, and gives any maximum of the density on a bond between two like atoms of a non-metal or metalloid to those atoms.", "The remaining notes are on the crystal's structure and ground state.", "The gap of a halide in r²SCAN+rVV10 is typically 25 to 35% too narrow, by our tests."], "structure": {"cell": {"a": 8.028, "b": 11.119, "c": 7.648}, "sites": [["Rb", "4c", 0.0708, 0.25, 0.477], ["Ca", "4a", 0, 0, 0], ["Br", "4c", 0.4865, 0.25, 0.5843], ["Br", "8d", 0.1984, 0.5424, 0.6938]], "relaxed_in": "r²SCAN+rVV10", "starting_structure": "a calculated one from the Materials Cloud three-dimensional crystals database, as copied in the data set Massive Atomic Diversity"}, "values": {"mean_charges_e": {"Rb": 0.86, "Ca": 1.56, "Br": -0.81}, "mean_basin_volumes_Å3": {"Rb": 29.1, "Ca": 13.5, "Br": 42.4}}, "ground_state": {"method": "r²SCAN+rVV10", "program": "our DFT code", "energy_above_hull_meV_per_atom": 6, "magnetic_order": "none"}, "notes_on_the_results": {"notes": ["The remaining notes are on the crystal's structure and ground state.", "The crystal lies 6 meV per atom above another structure of this formula, one built by analogy with a form of KCaBr₃, in space group Cmcm."]}, "run_times": {"this_property": ["Our DFT code, r²SCAN+rVV10 single point with Bader charges (20 atoms, 72 k-points): 17 s on 16 vCPUs (AMD EPYC)."]}}